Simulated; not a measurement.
{"formula": "Cs2KUSe4", "space_group": "P2/m", "property": "band gap", "method": {"name": "HSE06, without phonons or spin–orbit coupling", "program": "dft", "known_error": "We have no test on such magnets, and in our tests on four magnetic dioxides of actinides HSE06 missed the measured gap by 0.3 eV on average."}, "notes": ["Whether the gap is direct is judged in the zone of the magnetic cell, which is twice as large as the crystal's primitive cell and folds its bands.", "Spin–orbit coupling, which is left out, splits a partly filled f shell, and may change this gap markedly.", "The remaining notes are on the crystal's structure and ground state.", "A partly filled 5f shell has several states in r²SCAN, and a calculation can end in one that is up to 0.1 eV per atom above the lowest, with another gap and another ranking of the magnetic orders.", "The ground state's moments on uranium are the spins alone, without the orbital moments that spin–orbit coupling brings. The real moments on uranium, and their order, may be quite different, or they may vanish.", "r²SCAN puts the filled 5f levels of uranium too high and the empty ones too low, so the real gap may be much wider than r²SCAN's.", "r²SCAN+rVV10 can choose the wrong magnetic order, or give one to a crystal that really has none."], "values": {"band_gap_eV": 1.67, "gap_type": "indirect", "least_direct_gap_eV": 1.8, "band_gap_with_spin_orbit_eV": null}, "structure": {"cell": {"a": 7.902, "b": 4.367, "c": 8.554, "beta": 106.92}, "sites": [["Cs", "1a", 0, 0, 0], ["Cs", "1e", 0.5, 0.5, 0], ["K", "1f", 0, 0.5, 0.5], ["U", "1g", 0.5, 0, 0.5], ["Se", "2m", 0.2852, 0, 0.6895], ["Se", "2n", 0.3046, 0.5, 0.3164]], "relaxed_in": "r²SCAN+rVV10", "starting_structure": "a calculated one from the Alexandria database"}, "ground_state": {"method": "r²SCAN+rVV10", "program": "dft", "energy_above_hull_meV_per_atom": 20, "band_gap_eV": 0.88, "band_gap_with_spin_orbit_eV": 0.72, "magnetic_order": "antiferromagnetic"}, "notes_on_the_results": {"notes": ["HSE06 with spin–orbit coupling isn't set up here for magnets. The change that the coupling makes in r²SCAN+rVV10 would leave a gap of 1.51 eV, but what it does to this partly filled shell there needn't hold in HSE06."]}, "run_times": {"this_property": ["HSE06 single point with band energies, 2 runs (16 atoms, 20 k-points, bands at 7 k-points, spin-polarised): 9.8 to 13 min each on 32 vCPUs (Intel Xeon).", "PBEsol+U single point, 2 runs (16 atoms, 6 k-points, spin-polarised): 21 to 73 s each on 4 vCPUs (Intel Xeon).", "PBEsol+U search for the lowest filling of the orbitals (16 atoms, 6 k-points, spin-polarised, light settings): 1.9 min on 4 vCPUs (Intel Xeon).", "Together these used 12 vCPU-hours."]}}